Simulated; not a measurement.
{"material": "amorphous Ti₁O₁.₂₂N₀.₅₂ on 4H-SiC", "family": "amorphous insulators on GaN and silicon carbide", "design": {"channel": "4H-SiC", "host": "Ti", "guest": null, "share": 0.1, "nitrogen": 0.3}, "what": "one periodic stack of amorphous Ti₁O₁.₂₂N₀.₅₂ and 4H-SiC(0001), with two interfaces", "formula": "Ti37C120H24N22O53Si120", "method": "Quenched from the melt with the learned potential PET-MAD, and partly relaxed in r²SCAN with the channel's inner planes held. The barriers use this stack's line-up, HSE06 edges for the channel, and dielectric-dependent PBE0 edges for the vibrating glass. The channel is two mirrored halves, whose backs are capped with hydrogen and face each other across a gap.", "check_against_measurements": {"summary": "Barriers for holes were compared with 18 photoemission values from three groups, mostly of simple oxides on GaN. A change of insulator within one group's values was 0.63 eV off, against 1.03 eV for predicting no change, but among the metal oxides alone it was hardly better than predicting no change. Barriers for electrons failed the same check (1.6 eV off, no better than no change), and oxynitrides, the interface's own dipole and the other properties are unchecked.", "properties": {"barrier for holes": {"bar": "missed, with an error in a change of 0.63 eV, where 0.5 was allowed and predicting no change gives 1.03", "least_change_taken_as_resolved": "0.65 eV"}}, "failed": {"barrier for electrons": "an error in a change of 1.63 eV, against a bar of 0.50 and 1.60 for predicting no change"}}, "known_limit": "Against 12 measured cases on GaN and SiC, ten of this method's conduction edges were within about 0.8 eV, as often high as low. MgO's was about 3 eV too low, and that of an oxide of Al and Ti 1.5 eV too high. So a change in the barrier for electrons between insulators was no better than predicting none.", "caveats": ["By our own rule, a cell is partly crystallised if its cations' strongest Bragg peak is over half a perfect crystal's. Glassy ones have 0.15 to 0.4 of it, and some lie between.", "The hybrid's gaps of these glasses can miss those of real films by about 2 eV either way. Silica's is 9.9 eV against a measured 8.9 (Afanas'ev and Stesmans, 2000), and MgO's barriers on GaN are 2.3 eV for holes and 0.1 for electrons, against a measured 1.2 and 2.8 (Supardan and colleagues, 2019)."], "quench_ps": 14.1, "partly_crystallised": false, "strongest_bragg_peak_of_the_cations": 0.324, "barriers_ev": {"electrons": -0.758, "holes": 0.706}, "r2scan_gap_at_one_k_point_ev": 1.803, "largest_force_left_ev_angstrom": 0.084, "structure_from_learned_potential": {"lattice_angstrom": [[9.228, 5.328, 0.0], [-9.228, 5.328, 0.0], [0.0, 0.0, 43.047]], "sites_fractional": [["Si", 0.0007, 0.5039, 0.638], ["Si", 0.1673, 0.8412, 0.6379], ["Si", 0.0014, 0.0042, 0.6357], ["Si", 0.1645, 0.3366, 0.6371], ["Si", 0.3317, 0.6718, 0.6367], ["Si", 0.3408, 0.1785, 0.6391], ["Si", 0.5021, 0.5045, 0.6364], ["Si", 0.6669, 0.8343, 0.6357], ["Si", 0.4995, 0.0039, 0.6363], ["Si", 0.6722, 0.3392, 0.6376], ["Si", 0.8326, 0.6691, 0.6357], ["Si", 0.8312, 0.1653, 0.638], ["C", 0.166, 0.6722, 0.6226], ["C", 0.3341, 0.0067, 0.623], ["C", 0.1705, 0.172, 0.6227], ["C", 0.3333, 0.5041, 0.6228], ["C", 0.4999, 0.8364, 0.6222], ["C", 0.505, 0.3394, 0.6223], ["C", 0.6663, 0.669, 0.6209], ["C", 0.8333, 0.0021, 0.6219], ["C", 0.6675, 0.1692, 0.6228], ["C", 0.8361, 0.5035, 0.6217], ["C", 0.0011, 0.837, 0.6221], ["C", 0.9971, 0.3344, 0.6229], ["Si", 0.1661, 0.6676, 0.5785], ["Si", 0.3332, 0.0014, 0.5787], ["Si", 0.1678, 0.1678, 0.5786], ["Si", 0.3332, 0.5006, 0.5785], ["Si", 0.4997, 0.8336, 0.5782], ["Si", 0.5008, 0.3342, 0.5785], ["Si", 0.6664, 0.6667, 0.5777], ["Si", 0.8333, 0.0005, 0.5781], ["Si", 0.667, 0.1673, 0.5786], ["Si", 0.8338, 0.5003, 0.5783], ["Si", 0.0005, 0.8338, 0.5782], ["Si", 0.999, 0.3332, 0.5787], ["C", 0.1667, 0.5, 0.5636], ["C", 0.3333, 0.8333, 0.5636], ["C", 0.1667, 1.0, 0.5636], ["C", 0.3333, 0.3333, 0.5636], ["C", 0.5, 0.6667, 0.5636], ["C", 0.5, 0.1667, 0.5636], ["C", 0.6667, 0.5, 0.5636], ["C", 0.8333, 0.8333, 0.5636], ["C", 0.6667, 1.0, 0.5636], ["C", 0.8333, 0.3333, 0.5636], ["C", 0.0, 0.6667, 0.5636], ["C", 0.0, 0.1667, 0.5636], ["Si", 0.1667, 0.5, 0.5196], ["Si", 0.3333, 0.8333, 0.5196], ["Si", 0.1667, 1.0, 0.5196], ["Si", 0.3333, 0.3333, 0.5196], ["Si", 0.5, 0.6667, 0.5196], ["Si", 0.5, 0.1667, 0.5196], ["Si", 0.6667, 0.5, 0.5196], ["Si", 0.8333, 0.8333, 0.5196], ["Si", 0.6667, 1.0, 0.5196], ["Si", 0.8333, 0.3333, 0.5196], ["Si", 0.0, 0.6667, 0.5196], ["Si", 0.0, 0.1667, 0.5196], ["C", 0.1667, 0.6667, 0.505], ["C", 0.3333, 0.0, 0.505], ["C", 0.1667, 0.1667, 0.505], ["C", 0.3333, 0.5, 0.505], ["C", 0.5, 0.8333, 0.505], ["C", 0.5, 0.3333, 0.505], ["C", 0.6667, 0.6667, 0.505], ["C", 0.8333, 0.0, 0.505], ["C", 0.6667, 0.1667, 0.505], ["C", 0.8333, 0.5, 0.505], ["C", 0.0, 0.8333, 0.505], ["C", 0.0, 0.3333, 0.505], ["Si", 0.1667, 0.6667, 0.4611], ["Si", 0.3333, 0.0, 0.4611], ["Si", 0.1667, 0.1667, 0.4611], ["Si", 0.3333, 0.5, 0.4611], ["Si", 0.5, 0.8333, 0.4611], ["Si", 0.5, 0.3333, 0.4611], ["Si", 0.6667, 0.6667, 0.4611], ["Si", 0.8333, 0.0, 0.4611], ["Si", 0.6667, 0.1667, 0.4611], ["Si", 0.8333, 0.5, 0.4611], ["Si", 0.0, 0.8333, 0.4611], ["Si", 0.0, 0.3333, 0.4611], ["C", 1.0, 0.5, 0.4466], ["C", 0.1667, 0.8333, 0.4466], ["C", 0.0, 0.0, 0.4466], ["C", 0.1667, 0.3333, 0.4466], ["C", 0.3333, 0.6667, 0.4466], ["C", 0.3333, 0.1667, 0.4466], ["C", 0.5, 0.5, 0.4466], ["C", 0.6667, 0.8333, 0.4466], ["C", 0.5, 1.0, 0.4466], ["C", 0.6667, 0.3333, 0.4466], ["C", 0.8333, 0.6667, 0.4466], ["C", 0.8333, 0.1667, 0.4466], ["Si", 1.0, 0.5, 0.4026], ["Si", 0.1667, 0.8333, 0.4026], ["Si", 0.0, 0.0, 0.4026], ["Si", 0.1667, 0.3333, 0.4026], ["Si", 0.3333, 0.6667, 0.4026], ["Si", 0.3333, 0.1667, 0.4026], ["Si", 0.5, 0.5, 0.4026], ["Si", 0.6667, 0.8333, 0.4026], ["Si", 0.5, 1.0, 0.4026], ["Si", 0.6667, 0.3333, 0.4026], ["Si", 0.8333, 0.6667, 0.4026], ["Si", 0.8333, 0.1667, 0.4026], ["C", 0.1667, 0.6667, 0.388], ["C", 0.3333, 0.0, 0.388], ["C", 0.1667, 0.1667, 0.388], ["C", 0.3333, 0.5, 0.388], ["C", 0.5, 0.8333, 0.388], ["C", 0.5, 0.3333, 0.388], ["C", 0.6667, 0.6667, 0.388], ["C", 0.8333, 0.0, 0.388], ["C", 0.6667, 0.1667, 0.388], ["C", 0.8333, 0.5, 0.388], ["C", 0.0, 0.8333, 0.388], ["C", 0.0, 0.3333, 0.388], ["H", 0.1667, 0.6667, 0.3631], ["H", 0.3333, 0.0, 0.3631], ["H", 0.1667, 0.1667, 0.3631], ["H", 0.3333, 0.5, 0.3631], ["H", 0.5, 0.8333, 0.3631], ["H", 0.5, 0.3333, 0.3631], ["H", 0.6667, 0.6667, 0.3631], ["H", 0.8333, 0.0, 0.3631], ["H", 0.6667, 0.1667, 0.3631], ["H", 0.8333, 0.5, 0.3631], ["H", 0.0, 0.8333, 0.3631], ["H", 0.0, 0.3333, 0.3631], ["Si", 0.9992, 0.4966, 0.0001], ["Si", 0.162, 0.8318, 0.9994], ["Si", 0.9968, 0.9977, 0.0011], ["Si", 0.1695, 0.3316, 0.0002], ["Si", 0.3368, 0.6674, 0.9995], ["Si", 0.3286, 0.1604, 0.9991], ["Si", 0.4986, 0.4946, 0.9982], ["Si", 0.6679, 0.8334, 0.0002], ["Si", 0.498, 0.9969, 0.9997], ["Si", 0.6664, 0.3294, 0.9994], ["Si", 0.8282, 0.661, 0.9985], ["Si", 0.8326, 0.1636, 0.0001], ["C", 0.1664, 0.6657, 0.013], ["C", 0.331, 0.9964, 0.0143], ["C", 0.1656, 0.1636, 0.0148], ["C", 0.3348, 0.4993, 0.014], ["C", 0.5008, 0.8334, 0.0148], ["C", 0.498, 0.3285, 0.0136], ["C", 0.663, 0.6631, 0.0136], ["C", 0.833, 0.9994, 0.0153], ["C", 0.6659, 0.1636, 0.0143], ["C", 0.8323, 0.4967, 0.0143], ["C", 0.9952, 0.8294, 0.0142], ["C", 0.0008, 0.3306, 0.0142], ["Si", 0.1667, 0.6667, 0.0579], ["Si", 0.333, 0.9995, 0.0583], ["Si", 0.1668, 0.1662, 0.0586], ["Si", 0.3342, 0.5002, 0.0581], ["Si", 0.5002, 0.8335, 0.0585], ["Si", 0.4997, 0.3326, 0.058], ["Si", 0.6656, 0.6656, 0.0579], ["Si", 0.8332, 0.0, 0.0588], ["Si", 0.6665, 0.1662, 0.0584], ["Si", 0.833, 0.4995, 0.0582], ["Si", 0.9989, 0.8324, 0.0582], ["Si", 0.0001, 0.3328, 0.0583], ["C", 0.1667, 0.5, 0.073], ["C", 0.3333, 0.8333, 0.073], ["C", 0.1667, 1.0, 0.073], ["C", 0.3333, 0.3333, 0.073], ["C", 0.5, 0.6667, 0.073], ["C", 0.5, 0.1667, 0.073], ["C", 0.6667, 0.5, 0.073], ["C", 0.8333, 0.8333, 0.073], ["C", 0.6667, 1.0, 0.073], ["C", 0.8333, 0.3333, 0.073], ["C", 0.0, 0.6667, 0.073], ["C", 0.0, 0.1667, 0.073], ["Si", 0.1667, 0.5, 0.117], ["Si", 0.3333, 0.8333, 0.117], ["Si", 0.1667, 1.0, 0.117], ["Si", 0.3333, 0.3333, 0.117], ["Si", 0.5, 0.6667, 0.117], ["Si", 0.5, 0.1667, 0.117], ["Si", 0.6667, 0.5, 0.117], ["Si", 0.8333, 0.8333, 0.117], ["Si", 0.6667, 1.0, 0.117], ["Si", 0.8333, 0.3333, 0.117], ["Si", 0.0, 0.6667, 0.117], ["Si", 0.0, 0.1667, 0.117], ["C", 0.1667, 0.6667, 0.1316], ["C", 0.3333, 0.0, 0.1316], ["C", 0.1667, 0.1667, 0.1316], ["C", 0.3333, 0.5, 0.1316], ["C", 0.5, 0.8333, 0.1316], ["C", 0.5, 0.3333, 0.1316], ["C", 0.6667, 0.6667, 0.1316], ["C", 0.8333, 0.0, 0.1316], ["C", 0.6667, 0.1667, 0.1316], ["C", 0.8333, 0.5, 0.1316], ["C", 0.0, 0.8333, 0.1316], ["C", 0.0, 0.3333, 0.1316], ["Si", 0.1667, 0.6667, 0.1755], ["Si", 0.3333, 0.0, 0.1755], ["Si", 0.1667, 0.1667, 0.1755], ["Si", 0.3333, 0.5, 0.1755], ["Si", 0.5, 0.8333, 0.1755], ["Si", 0.5, 0.3333, 0.1755], ["Si", 0.6667, 0.6667, 0.1755], ["Si", 0.8333, 0.0, 0.1755], ["Si", 0.6667, 0.1667, 0.1755], ["Si", 0.8333, 0.5, 0.1755], ["Si", 0.0, 0.8333, 0.1755], ["Si", 0.0, 0.3333, 0.1755], ["C", 1.0, 0.5, 0.19], ["C", 0.1667, 0.8333, 0.19], ["C", 0.0, 0.0, 0.19], ["C", 0.1667, 0.3333, 0.19], ["C", 0.3333, 0.6667, 0.19], ["C", 0.3333, 0.1667, 0.19], ["C", 0.5, 0.5, 0.19], ["C", 0.6667, 0.8333, 0.19], ["C", 0.5, 1.0, 0.19], ["C", 0.6667, 0.3333, 0.19], ["C", 0.8333, 0.6667, 0.19], ["C", 0.8333, 0.1667, 0.19], ["Si", 1.0, 0.5, 0.234], ["Si", 0.1667, 0.8333, 0.234], ["Si", 0.0, 0.0, 0.234], ["Si", 0.1667, 0.3333, 0.234], ["Si", 0.3333, 0.6667, 0.234], ["Si", 0.3333, 0.1667, 0.234], ["Si", 0.5, 0.5, 0.234], ["Si", 0.6667, 0.8333, 0.234], ["Si", 0.5, 1.0, 0.234], ["Si", 0.6667, 0.3333, 0.234], ["Si", 0.8333, 0.6667, 0.234], ["Si", 0.8333, 0.1667, 0.234], ["C", 0.1667, 0.6667, 0.2486], ["C", 0.3333, 0.0, 0.2486], ["C", 0.1667, 0.1667, 0.2486], ["C", 0.3333, 0.5, 0.2486], ["C", 0.5, 0.8333, 0.2486], ["C", 0.5, 0.3333, 0.2486], ["C", 0.6667, 0.6667, 0.2486], ["C", 0.8333, 0.0, 0.2486], ["C", 0.6667, 0.1667, 0.2486], ["C", 0.8333, 0.5, 0.2486], ["C", 0.0, 0.8333, 0.2486], ["C", 0.0, 0.3333, 0.2486], ["H", 0.1667, 0.6667, 0.2735], ["H", 0.3333, 0.0, 0.2735], ["H", 0.1667, 0.1667, 0.2735], ["H", 0.3333, 0.5, 0.2735], ["H", 0.5, 0.8333, 0.2735], ["H", 0.5, 0.3333, 0.2735], ["H", 0.6667, 0.6667, 0.2735], ["H", 0.8333, 0.0, 0.2735], ["H", 0.6667, 0.1667, 0.2735], ["H", 0.8333, 0.5, 0.2735], ["H", 0.0, 0.8333, 0.2735], ["H", 0.0, 0.3333, 0.2735], ["O", 0.1489, 0.1801, 0.9084], ["N", 0.6948, 0.0131, 0.8396], ["Ti", 0.5558, 0.9491, 0.8728], ["Ti", 0.8528, 0.5263, 0.6983], ["N", 0.1965, 0.9365, 0.7419], ["N", 0.5599, 0.1563, 0.7337], ["Ti", 0.7798, 0.4689, 0.8664], ["Ti", 0.9, 0.3, 0.762], ["Ti", 0.108, 0.0379, 0.8702], ["Ti", 0.5403, 0.2918, 0.7074], ["Ti", 0.4576, 0.2013, 0.8722], ["O", 0.8073, 0.8021, 0.8442], ["Ti", 0.9374, 0.7574, 0.8222], ["O", 0.6265, 0.5658, 0.7924], ["O", 0.2918, 0.7321, 0.8421], ["N", 0.6803, 0.8546, 0.9606], ["N", 0.6666, 0.3166, 0.9586], ["N", 0.5834, 0.3585, 0.8487], ["O", 0.1501, 0.847, 0.9614], ["O", 0.1766, 0.9573, 0.8993], ["O", 0.8234, 0.3181, 0.8538], ["Ti", 0.3685, 0.6344, 0.8764], ["O", 0.425, 0.021, 0.8523], ["O", 0.5656, 0.8088, 0.7823], ["Ti", 0.4087, 0.677, 0.7495], ["Ti", 0.2482, 0.1303, 0.7576], ["Ti", 0.7142, 0.7717, 0.8852], ["O", 0.2881, 0.4504, 0.9028], ["O", 0.4012, 0.1848, 0.7908], ["N", 0.2175, 0.6772, 0.7324], ["O", 0.6763, 0.4976, 0.7247], ["N", 0.3672, 0.2143, 0.6788], ["O", 0.1923, 0.3341, 0.9625], ["Ti", 0.0987, 0.7436, 0.7549], ["Ti", 0.5014, 0.1614, 0.9388], ["Ti", 0.6292, 0.0518, 0.7101], ["O", 0.5089, 0.5164, 0.6751], ["O", 0.3169, 0.6802, 0.675], ["N", 0.9182, 0.6059, 0.8427], ["Ti", 0.6619, 0.671, 0.6962], ["O", 0.3996, 0.3024, 0.7376], ["Ti", 0.8619, 0.3437, 0.9367], ["N", 0.0253, 0.1734, 0.8503], ["O", 0.6624, 0.8196, 0.6738], ["O", 0.1194, 0.916, 0.8357], ["O", 0.992, 0.4798, 0.9619], ["O", 0.4935, 0.997, 0.6745], ["N", 0.8215, 0.6643, 0.6753], ["Ti", 0.1403, 0.9866, 0.9389], ["O", 0.9713, 0.7128, 0.7225], ["O", 0.8981, 0.9168, 0.9036], ["O", 0.5516, 0.1207, 0.9009], ["Ti", 0.8489, 0.2034, 0.8295], ["N", 0.1593, 0.3437, 0.6768], ["N", 0.6745, 0.9488, 0.9055], ["O", 0.2835, 0.177, 0.8575], ["O", 0.8771, 0.9056, 0.7233], ["O", 0.14, 0.7201, 0.7975], ["Ti", 0.7357, 0.8964, 0.7547], ["O", 0.8108, 0.4425, 0.9095], ["Ti", 0.55, 0.1426, 0.7779], ["N", 0.8013, 0.6339, 0.9596], ["N", 0.7958, 0.0902, 0.7371], ["N", 0.1315, 0.1335, 0.7228], ["Ti", 0.1693, 0.5696, 0.8141], ["Ti", 0.6709, 0.8467, 0.8199], ["Ti", 0.1021, 0.3106, 0.8846], ["O", 0.133, 0.1456, 0.7869], ["O", 0.418, 0.9562, 0.792], ["O", 0.3855, 0.7909, 0.8985], ["Ti", 0.5103, 0.3812, 0.8098], ["Ti", 0.6804, 0.5067, 0.9336], ["O", 0.7406, 0.1797, 0.7903], ["O", 0.4939, 0.0012, 0.9611], ["O", 0.8321, 0.9237, 0.7898], ["O", 0.9939, 0.0028, 0.9624], ["Ti", 0.284, 0.3051, 0.7036], ["N", 0.0236, 0.3506, 0.7994], ["N", 0.3156, 0.1455, 0.9581], ["O", 0.1753, 0.8604, 0.6766], ["O", 0.8354, 0.1644, 0.9612], ["O", 0.9521, 0.2852, 0.9079], ["O", 0.3601, 0.6824, 0.962], ["O", 0.6069, 0.7039, 0.735], ["O", 0.7201, 0.602, 0.892], ["Ti", 0.5095, 0.7945, 0.934], ["O", 0.8191, 0.1398, 0.6764], ["O", 0.656, 0.3559, 0.7851], ["N", 0.5444, 0.7473, 0.8558], ["O", 0.2987, 0.5937, 0.7864], ["Ti", 0.1515, 0.2775, 0.8152], ["O", 0.348, 0.3942, 0.8153], ["Ti", 0.2918, 0.8887, 0.8244], ["Ti", 0.3249, 0.8251, 0.703], ["Ti", 0.7434, 0.5317, 0.7664], ["O", 0.0017, 0.007, 0.6735], ["O", 0.884, 0.4543, 0.7482], ["Ti", 0.1493, 0.4896, 0.7042], ["O", 0.1869, 0.4717, 0.853], ["O", 0.5291, 0.6632, 0.9107], ["O", 0.3252, 0.5074, 0.7246], ["O", 0.4925, 0.4701, 0.9595], ["O", 0.0283, 0.323, 0.7287], ["O", 0.9094, 0.7019, 0.7793], ["N", 0.6867, 0.3458, 0.6775], ["Ti", 0.9527, 0.1252, 0.708], ["Ti", 0.0509, 0.9124, 0.7083], ["N", 0.495, 0.8707, 0.7259], ["Ti", 0.8212, 0.996, 0.9347], ["Ti", 0.316, 0.3358, 0.9326], ["N", 0.0052, 0.5099, 0.6782], ["O", 0.4659, 0.3006, 0.9113]]}, "structure_after_r2scan": {"lattice_angstrom": [[9.228, 5.328, 0.0], [-9.228, 5.328, 0.0], [0.0, 0.0, 43.047]], "sites_fractional": [["Si", 0.0015, 0.4996, 0.6371], ["Si", 0.1673, 0.8368, 0.6374], ["Si", 0.9992, 0.9993, 0.6366], ["Si", 0.163, 0.3302, 0.6374], ["Si", 0.3305, 0.6665, 0.6365], ["Si", 0.3404, 0.1746, 0.639], ["Si", 0.5035, 0.503, 0.6368], ["Si", 0.6669, 0.833, 0.6356], ["Si", 0.4988, 0.9995, 0.6367], ["Si", 0.6689, 0.3342, 0.6367], ["Si", 0.8343, 0.6682, 0.6349], ["Si", 0.8303, 0.1628, 0.6374], ["C", 0.1663, 0.6689, 0.6222], ["C", 0.3343, 0.0033, 0.6232], ["C", 0.1684, 0.1664, 0.6231], ["C", 0.3327, 0.4995, 0.6234], ["C", 0.4991, 0.8327, 0.6224], ["C", 0.5035, 0.337, 0.6221], ["C", 0.6671, 0.668, 0.621], ["C", 0.8332, 0.9997, 0.6219], ["C", 0.6661, 0.1653, 0.6226], ["C", 0.8354, 0.5007, 0.6217], ["C", 0.0018, 0.8352, 0.622], ["C", 0.9974, 0.3308, 0.6225], ["Si", 0.1662, 0.6671, 0.5783], ["Si", 0.3333, 0.0009, 0.5788], ["Si", 0.1673, 0.1666, 0.5788], ["Si", 0.3331, 0.4996, 0.5787], ["Si", 0.4996, 0.833, 0.5782], ["Si", 0.5005, 0.3339, 0.5784], ["Si", 0.6665, 0.6666, 0.5777], ["Si", 0.8334, 0.0001, 0.5781], ["Si", 0.6666, 0.1664, 0.5784], ["Si", 0.8337, 0.4999, 0.5781], ["Si", 0.0007, 0.8338, 0.5781], ["Si", 0.9991, 0.3325, 0.5785], ["C", 0.1667, 0.5, 0.5636], ["C", 0.3333, 0.8333, 0.5636], ["C", 0.1667, 1.0, 0.5636], ["C", 0.3333, 0.3333, 0.5636], ["C", 0.5, 0.6667, 0.5636], ["C", 0.5, 0.1667, 0.5636], ["C", 0.6667, 0.5, 0.5636], ["C", 0.8333, 0.8333, 0.5636], ["C", 0.6667, 1.0, 0.5636], ["C", 0.8333, 0.3333, 0.5636], ["C", 0.0, 0.6667, 0.5636], ["C", 0.0, 0.1667, 0.5636], ["Si", 0.1667, 0.5, 0.5196], ["Si", 0.3333, 0.8333, 0.5196], ["Si", 0.1667, 1.0, 0.5196], ["Si", 0.3333, 0.3333, 0.5196], ["Si", 0.5, 0.6667, 0.5196], ["Si", 0.5, 0.1667, 0.5196], ["Si", 0.6667, 0.5, 0.5196], ["Si", 0.8333, 0.8333, 0.5196], ["Si", 0.6667, 1.0, 0.5196], ["Si", 0.8333, 0.3333, 0.5196], ["Si", 0.0, 0.6667, 0.5196], ["Si", 0.0, 0.1667, 0.5196], ["C", 0.1667, 0.6667, 0.505], ["C", 0.3333, 0.0, 0.505], ["C", 0.1667, 0.1667, 0.505], ["C", 0.3333, 0.5, 0.505], ["C", 0.5, 0.8333, 0.505], ["C", 0.5, 0.3333, 0.505], ["C", 0.6667, 0.6667, 0.505], ["C", 0.8333, 0.0, 0.505], ["C", 0.6667, 0.1667, 0.505], ["C", 0.8333, 0.5, 0.505], ["C", 0.0, 0.8333, 0.505], ["C", 0.0, 0.3333, 0.505], ["Si", 0.1667, 0.6667, 0.4611], ["Si", 0.3333, 0.0, 0.4611], ["Si", 0.1667, 0.1667, 0.4611], ["Si", 0.3333, 0.5, 0.4611], ["Si", 0.5, 0.8333, 0.4611], ["Si", 0.5, 0.3333, 0.4611], ["Si", 0.6667, 0.6667, 0.4611], ["Si", 0.8333, 0.0, 0.4611], ["Si", 0.6667, 0.1667, 0.4611], ["Si", 0.8333, 0.5, 0.4611], ["Si", 0.0, 0.8333, 0.4611], ["Si", 0.0, 0.3333, 0.4611], ["C", 1.0, 0.5, 0.4466], ["C", 0.1667, 0.8333, 0.4466], ["C", 0.0, 0.0, 0.4466], ["C", 0.1667, 0.3333, 0.4466], ["C", 0.3333, 0.6667, 0.4466], ["C", 0.3333, 0.1667, 0.4466], ["C", 0.5, 0.5, 0.4466], ["C", 0.6667, 0.8333, 0.4466], ["C", 0.5, 1.0, 0.4466], ["C", 0.6667, 0.3333, 0.4466], ["C", 0.8333, 0.6667, 0.4466], ["C", 0.8333, 0.1667, 0.4466], ["Si", 1.0, 0.5, 0.4026], ["Si", 0.1667, 0.8333, 0.4026], ["Si", 0.0, 0.0, 0.4026], ["Si", 0.1667, 0.3333, 0.4026], ["Si", 0.3333, 0.6667, 0.4026], ["Si", 0.3333, 0.1667, 0.4026], ["Si", 0.5, 0.5, 0.4026], ["Si", 0.6667, 0.8333, 0.4026], ["Si", 0.5, 1.0, 0.4026], ["Si", 0.6667, 0.3333, 0.4026], ["Si", 0.8333, 0.6667, 0.4026], ["Si", 0.8333, 0.1667, 0.4026], ["C", 0.1667, 0.6667, 0.388], ["C", 0.3333, 0.0, 0.388], ["C", 0.1667, 0.1667, 0.388], ["C", 0.3333, 0.5, 0.388], ["C", 0.5, 0.8333, 0.388], ["C", 0.5, 0.3333, 0.388], ["C", 0.6667, 0.6667, 0.388], ["C", 0.8333, 0.0, 0.388], ["C", 0.6667, 0.1667, 0.388], ["C", 0.8333, 0.5, 0.388], ["C", 0.0, 0.8333, 0.388], ["C", 0.0, 0.3333, 0.388], ["H", 0.1667, 0.6667, 0.3631], ["H", 0.3333, 0.0, 0.3631], ["H", 0.1667, 0.1667, 0.3631], ["H", 0.3333, 0.5, 0.3631], ["H", 0.5, 0.8333, 0.3631], ["H", 0.5, 0.3333, 0.3631], ["H", 0.6667, 0.6667, 0.3631], ["H", 0.8333, 0.0, 0.3631], ["H", 0.6667, 0.1667, 0.3631], ["H", 0.8333, 0.5, 0.3631], ["H", 0.0, 0.8333, 0.3631], ["H", 0.0, 0.3333, 0.3631], ["Si", 0.9992, 0.4983, 0.0001], ["Si", 0.1623, 0.834, 0.999], ["Si", 0.9975, 0.9992, 0.0015], ["Si", 0.1693, 0.3338, 0.0008], ["Si", 0.3373, 0.6692, 0.9992], ["Si", 0.3285, 0.1617, 0.9997], ["Si", 0.4986, 0.4958, 0.9986], ["Si", 0.6677, 0.8345, 0.0004], ["Si", 0.4978, 0.9983, 0.9997], ["Si", 0.666, 0.3302, 0.9996], ["Si", 0.8281, 0.6615, 0.9984], ["Si", 0.8335, 0.1662, 0.0004], ["C", 0.167, 0.6674, 0.0126], ["C", 0.3311, 0.9973, 0.0143], ["C", 0.1655, 0.1652, 0.0151], ["C", 0.3353, 0.5015, 0.0142], ["C", 0.5008, 0.8347, 0.0148], ["C", 0.4982, 0.33, 0.0139], ["C", 0.6635, 0.6644, 0.0137], ["C", 0.8333, 0.001, 0.0153], ["C", 0.666, 0.1645, 0.0143], ["C", 0.8325, 0.4977, 0.0144], ["C", 0.9954, 0.8302, 0.0142], ["C", 0.0009, 0.3327, 0.0144], ["Si", 0.1668, 0.6671, 0.0577], ["Si", 0.3328, 0.9994, 0.0582], ["Si", 0.1668, 0.1664, 0.0587], ["Si", 0.3343, 0.5007, 0.0582], ["Si", 0.5001, 0.8337, 0.0584], ["Si", 0.4996, 0.3326, 0.0581], ["Si", 0.6657, 0.6659, 0.0579], ["Si", 0.8332, 0.0003, 0.0588], ["Si", 0.6665, 0.1662, 0.0583], ["Si", 0.8329, 0.4995, 0.0582], ["Si", 0.9988, 0.8322, 0.0582], ["Si", 0.0, 0.333, 0.0584], ["C", 0.1667, 0.5, 0.073], ["C", 0.3333, 0.8333, 0.073], ["C", 0.1667, 1.0, 0.073], ["C", 0.3333, 0.3333, 0.073], ["C", 0.5, 0.6667, 0.073], ["C", 0.5, 0.1667, 0.073], ["C", 0.6667, 0.5, 0.073], ["C", 0.8333, 0.8333, 0.073], ["C", 0.6667, 1.0, 0.073], ["C", 0.8333, 0.3333, 0.073], ["C", 0.0, 0.6667, 0.073], ["C", 0.0, 0.1667, 0.073], ["Si", 0.1667, 0.5, 0.117], ["Si", 0.3333, 0.8333, 0.117], ["Si", 0.1667, 1.0, 0.117], ["Si", 0.3333, 0.3333, 0.117], ["Si", 0.5, 0.6667, 0.117], ["Si", 0.5, 0.1667, 0.117], ["Si", 0.6667, 0.5, 0.117], ["Si", 0.8333, 0.8333, 0.117], ["Si", 0.6667, 1.0, 0.117], ["Si", 0.8333, 0.3333, 0.117], ["Si", 0.0, 0.6667, 0.117], ["Si", 0.0, 0.1667, 0.117], ["C", 0.1667, 0.6667, 0.1316], ["C", 0.3333, 0.0, 0.1316], ["C", 0.1667, 0.1667, 0.1316], ["C", 0.3333, 0.5, 0.1316], ["C", 0.5, 0.8333, 0.1316], ["C", 0.5, 0.3333, 0.1316], ["C", 0.6667, 0.6667, 0.1316], ["C", 0.8333, 0.0, 0.1316], ["C", 0.6667, 0.1667, 0.1316], ["C", 0.8333, 0.5, 0.1316], ["C", 0.0, 0.8333, 0.1316], ["C", 0.0, 0.3333, 0.1316], ["Si", 0.1667, 0.6667, 0.1755], ["Si", 0.3333, 0.0, 0.1755], ["Si", 0.1667, 0.1667, 0.1755], ["Si", 0.3333, 0.5, 0.1755], ["Si", 0.5, 0.8333, 0.1755], ["Si", 0.5, 0.3333, 0.1755], ["Si", 0.6667, 0.6667, 0.1755], ["Si", 0.8333, 0.0, 0.1755], ["Si", 0.6667, 0.1667, 0.1755], ["Si", 0.8333, 0.5, 0.1755], ["Si", 0.0, 0.8333, 0.1755], ["Si", 0.0, 0.3333, 0.1755], ["C", 1.0, 0.5, 0.19], ["C", 0.1667, 0.8333, 0.19], ["C", 0.0, 0.0, 0.19], ["C", 0.1667, 0.3333, 0.19], ["C", 0.3333, 0.6667, 0.19], ["C", 0.3333, 0.1667, 0.19], ["C", 0.5, 0.5, 0.19], ["C", 0.6667, 0.8333, 0.19], ["C", 0.5, 1.0, 0.19], ["C", 0.6667, 0.3333, 0.19], ["C", 0.8333, 0.6667, 0.19], ["C", 0.8333, 0.1667, 0.19], ["Si", 1.0, 0.5, 0.234], ["Si", 0.1667, 0.8333, 0.234], ["Si", 0.0, 0.0, 0.234], ["Si", 0.1667, 0.3333, 0.234], ["Si", 0.3333, 0.6667, 0.234], ["Si", 0.3333, 0.1667, 0.234], ["Si", 0.5, 0.5, 0.234], ["Si", 0.6667, 0.8333, 0.234], ["Si", 0.5, 1.0, 0.234], ["Si", 0.6667, 0.3333, 0.234], ["Si", 0.8333, 0.6667, 0.234], ["Si", 0.8333, 0.1667, 0.234], ["C", 0.1667, 0.6667, 0.2486], ["C", 0.3333, 0.0, 0.2486], ["C", 0.1667, 0.1667, 0.2486], ["C", 0.3333, 0.5, 0.2486], ["C", 0.5, 0.8333, 0.2486], ["C", 0.5, 0.3333, 0.2486], ["C", 0.6667, 0.6667, 0.2486], ["C", 0.8333, 0.0, 0.2486], ["C", 0.6667, 0.1667, 0.2486], ["C", 0.8333, 0.5, 0.2486], ["C", 0.0, 0.8333, 0.2486], ["C", 0.0, 0.3333, 0.2486], ["H", 0.1667, 0.6667, 0.2735], ["H", 0.3333, 0.0, 0.2735], ["H", 0.1667, 0.1667, 0.2735], ["H", 0.3333, 0.5, 0.2735], ["H", 0.5, 0.8333, 0.2735], ["H", 0.5, 0.3333, 0.2735], ["H", 0.6667, 0.6667, 0.2735], ["H", 0.8333, 0.0, 0.2735], ["H", 0.6667, 0.1667, 0.2735], ["H", 0.8333, 0.5, 0.2735], ["H", 0.0, 0.8333, 0.2735], ["H", 0.0, 0.3333, 0.2735], ["O", 0.1429, 0.1797, 0.9121], ["N", 0.6749, 0.9962, 0.8412], ["Ti", 0.554, 0.9749, 0.8768], ["Ti", 0.8477, 0.5176, 0.694], ["N", 0.1827, 0.909, 0.7418], ["N", 0.5752, 0.142, 0.7337], ["Ti", 0.7543, 0.4446, 0.8646], ["Ti", 0.9184, 0.2892, 0.7674], ["Ti", 0.0515, 0.9946, 0.8695], ["Ti", 0.5433, 0.2753, 0.7086], ["Ti", 0.4143, 0.1835, 0.8717], ["O", 0.8441, 0.8403, 0.8499], ["Ti", 0.9228, 0.7582, 0.8197], ["O", 0.6294, 0.5406, 0.7901], ["O", 0.3073, 0.7167, 0.8416], ["N", 0.6805, 0.8572, 0.9607], ["N", 0.6625, 0.3172, 0.9587], ["N", 0.5529, 0.3338, 0.8488], ["O", 0.1507, 0.8529, 0.9611], ["O", 0.174, 0.9656, 0.8982], ["O", 0.813, 0.3053, 0.8529], ["Ti", 0.3851, 0.6269, 0.8746], ["O", 0.4008, 0.01, 0.8527], ["O", 0.5749, 0.8065, 0.7822], ["Ti", 0.4038, 0.6572, 0.7477], ["Ti", 0.2377, 0.1029, 0.757], ["Ti", 0.7144, 0.757, 0.8864], ["O", 0.3, 0.4495, 0.9032], ["O", 0.3985, 0.1616, 0.7879], ["N", 0.2168, 0.6575, 0.7318], ["O", 0.6949, 0.4696, 0.7271], ["N", 0.3676, 0.2076, 0.6788], ["O", 0.1909, 0.3394, 0.9633], ["Ti", 0.0931, 0.7141, 0.7563], ["Ti", 0.4967, 0.1647, 0.9391], ["Ti", 0.6323, 0.0265, 0.7093], ["O", 0.5218, 0.5216, 0.6753], ["O", 0.3123, 0.6657, 0.6749], ["N", 0.8629, 0.587, 0.8383], ["Ti", 0.6726, 0.6808, 0.6964], ["O", 0.3984, 0.2806, 0.737], ["Ti", 0.8665, 0.3481, 0.936], ["N", 0.0022, 0.1527, 0.8536], ["O", 0.6658, 0.8238, 0.6743], ["O", 0.1047, 0.8872, 0.8367], ["O", 0.9899, 0.4844, 0.9619], ["O", 0.4928, 0.9892, 0.675], ["N", 0.8335, 0.6699, 0.675], ["Ti", 0.1389, 0.9914, 0.9382], ["O", 0.9771, 0.6719, 0.7217], ["O", 0.9004, 0.9127, 0.9056], ["O", 0.5393, 0.1237, 0.8998], ["Ti", 0.8451, 0.1836, 0.8322], ["N", 0.1501, 0.3232, 0.6774], ["N", 0.6801, 0.9701, 0.9076], ["O", 0.2406, 0.1632, 0.8546], ["O", 0.8551, 0.8282, 0.7246], ["O", 0.1394, 0.6902, 0.7994], ["Ti", 0.7393, 0.8621, 0.7558], ["O", 0.8021, 0.4335, 0.9086], ["Ti", 0.5541, 0.1216, 0.7777], ["N", 0.8012, 0.6331, 0.9593], ["N", 0.7996, 0.0458, 0.7343], ["N", 0.122, 0.1175, 0.7237], ["Ti", 0.1831, 0.5461, 0.8138], ["Ti", 0.6644, 0.8338, 0.8211], ["Ti", 0.1101, 0.3027, 0.8855], ["O", 0.1198, 0.1012, 0.7888], ["O", 0.416, 0.937, 0.7932], ["O", 0.406, 0.8012, 0.8952], ["Ti", 0.5051, 0.358, 0.8068], ["Ti", 0.679, 0.5022, 0.9344], ["O", 0.7523, 0.1559, 0.7899], ["O", 0.493, 0.0043, 0.961], ["O", 0.8268, 0.8728, 0.7933], ["O", 0.9942, 0.0045, 0.9629], ["Ti", 0.283, 0.2897, 0.7044], ["N", 0.0361, 0.3262, 0.8027], ["N", 0.3161, 0.1494, 0.9587], ["O", 0.1709, 0.847, 0.6763], ["O", 0.8382, 0.1698, 0.9613], ["O", 0.9714, 0.3086, 0.9079], ["O", 0.3637, 0.6879, 0.9616], ["O", 0.5945, 0.6791, 0.735], ["O", 0.7151, 0.5919, 0.8921], ["Ti", 0.5117, 0.8032, 0.9341], ["O", 0.8188, 0.139, 0.6758], ["O", 0.6553, 0.3252, 0.788], ["N", 0.5559, 0.694, 0.8528], ["O", 0.3113, 0.5787, 0.7854], ["Ti", 0.1552, 0.234, 0.8183], ["O", 0.339, 0.3672, 0.8096], ["Ti", 0.2869, 0.865, 0.8247], ["Ti", 0.3183, 0.8102, 0.7032], ["Ti", 0.7597, 0.5067, 0.7688], ["O", 0.9895, 0.9927, 0.6749], ["O", 0.9158, 0.4549, 0.7631], ["Ti", 0.1461, 0.4781, 0.7029], ["O", 0.2053, 0.459, 0.853], ["O", 0.5365, 0.6721, 0.9112], ["O", 0.3198, 0.4867, 0.7235], ["O", 0.4936, 0.4718, 0.9598], ["O", 0.0158, 0.3162, 0.7281], ["O", 0.9161, 0.6943, 0.7777], ["N", 0.6801, 0.3384, 0.6765], ["Ti", 0.9609, 0.1339, 0.7057], ["Ti", 0.0314, 0.8724, 0.7075], ["N", 0.4875, 0.8503, 0.7249], ["Ti", 0.8217, 0.0007, 0.9362], ["Ti", 0.314, 0.335, 0.9342], ["N", 0.0042, 0.4979, 0.6773], ["O", 0.4551, 0.2952, 0.9109]]}, "definitions": "The barrier for holes is the channel's valence edge less the insulator's, and that for electrons is the insulator's conduction edge less the channel's. By our own rule, the glass's valence edge passes over one filled level for every 20 anions, which in oxides usually puts it 0.2 to 0.7 eV under the highest, and with nitrogen can put it further. Its conduction edge passes over up to as many empty levels that are spread over fewer than ten atoms.", "run_times": ["r²SCAN and HSE06 on the channel's crystal (8 atoms): 8 s on 16 vCPUs (Intel Xeon).", "melt, quench and vibrations of the glass with PET-MAD, 6 runs (107 atoms): 1,959 to 2,448 s each on 4 vCPUs (AMD EPYC).", "r²SCAN relaxation of the glass in the DFT code, 6 runs (107 atoms): 174 to 356 s each on 16 vCPUs (AMD EPYC).", "levels of the glass in the DFT code, once with HSE06 and twice with dielectric-dependent PBE0, 6 runs (107 atoms): 289 to 565 s each on 16 vCPUs (AMD EPYC).", "melt and quench of the insulator on the channel with PET-MAD, 10 runs (280 atoms): 668 to 1,707 s each on 16 vCPUs (AMD EPYC, Intel Xeon).", "r²SCAN relaxation of the stack in the DFT code, 10 runs (376 atoms): 231 to 382 s each on 16 vCPUs (AMD EPYC, Intel Xeon)."]}